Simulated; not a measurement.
{"step": "SiCl4* → SiCl3* + Cl*", "covered_by": "N(CH3)2*, 6 in the cell, or 3.9 a nm²", "face": "TaSi₂(10-12)", "about": "Part of a network of reactions for the thermal atomic layer deposition of TaSi2 on itself. The slab was cut from the crystal at rev-vdW-DF2's lattice (a = 4.800, c = 6.586 Å), and is 7.6 Å thick, with its lowest 52% of atoms held and Si outermost. In rev-vdW-DF2 it had the lowest surface energy of 24 endings of 6 low-index faces that aren't polar, each in its smallest cell, at chemical potentials midway between those of the film's equilibria with its two neighbouring solids. In rev-vdW-DF2's tests of this slab with Cl, CO and an adatom, a finer k-mesh than the energies' moved an energy of adsorption by up to 0.009 eV (0.6%), a wider cell (where the site was the same) by 0.01 eV (0.7%), and more held layers by 0.06 eV (3.8%), where the percentages are of those energies' mean size.", "method": "Plane-wave PAW DFT in our DFT code. rev-vdW-DF2 made the structures and vibrations, from starts that learned potentials proposed, and r²SCAN+rVV10, optB88-vdW and RPBE are single points on those structures. optB88-vdW is close kin to rev-vdW-DF2, so their agreement shows little. RPBE has no dispersion, so it binds large fragments too weakly, to the slab and to each other. A star marks what is adsorbed. Energies are electronic, with no zero-point energy unless they say so. PET-MAD ran with D3 dispersion. The slab is Ta27Si60, with its lowest 45 atoms held, in a cell of 1.53 nm² by 27.5 Å, with a dipole correction. Its k-mesh is 2×2 shifted for structures and 3×3 shifted for energies, which are extrapolated from a Gaussian smearing of 0.2 eV. Each energy had a search for lower electronic states. rev-vdW-DF2's also tested for a magnet, and the other methods have spin only where it found one. In a bond or a structure the slab's atoms are marked (s) and the layer's (l), and z is from the slab's highest atom under the layer alone. Atoms count as bonded within 1.22 times the sum of their covalent radii plus 0.1 Å, and hollows of different stacking aren't told apart. Wavenumbers are with the slab held still, so by the reduced mass the stretch of a bond to one of its atoms is too low, by up to about half where that atom is much the lighter. The layer is held still too, so the stretch of a heavy atom's bond to one of its light atoms can be several times too low. The layer's copies are spectators, and whatever the equation names is added to them. Every structure has that same count, which stay whole on the slab but are arranged anew, and its energy is taken against the layer alone, as its own search arranged it, which needn't be the lowest way. What is added can squeeze the spectators into the rest of a small cell, which can cost more than on a wide face at this coverage. Only a metal atom that is added, bare or in a complex, may bond to spectators, and not if one of its ligands is their like. Any other bond to one counts as another species, and so as another step. Whether such a layer would form, or last at a process's temperature, isn't tested here. Each reactant and product is at its lowest found, in a cell of its own with the whole layer. But SiCl4* was sought by landing the free molecule, so a lower form may lie behind a barrier. A path may pass through such a form, and the values still count from the given one.", "the_layer_alone_in_rev-vdW-DF2": {"copies_by_their_bonds": {"N to 1 Si and 1 Ta": 3, "N to 1 Si": 3}}, "search": "The learned potential PET-MAD began 18 scans and 40 guesses with the bonds half made, tried tops in 64 further arrangements of the spectators, and refined the lowest. DFT tried 2 of its lowest paths, and a lower one may exist. Moves between sites, of the spectators too, are taken to be faster than the step.", "known_errors": ["Against 15 barriers of small molecules on Ru, Rh, Ir and NiAl, derived from measurements (three are those of functionals that match molecular beams, one of them RPBE), the mean absolute error was 0.41 eV (46% of the mean size) in rev-vdW-DF2, 0.50 (55%) in r²SCAN+rVV10, 0.35 (39%) in optB88-vdW and 0.16 (18%) in RPBE. On average rev-vdW-DF2 put the 7 from the gas 0.56 eV (77%) too low, the 5 splittings on the surface 0.29 eV (31%) too low and the 3 recombinations 0.28 eV (22%) too high. In rev-vdW-DF2, 29 differences between them of over 0.2 eV (0.87 on average) were 58% off, and 86% had the right sign. So rev-vdW-DF2 missed our pass mark (0.2 eV and 25%, with differences under 50% off and 85% right in sign). RPBE met it. Trends between faces are barely tested. No measured case had a halogen, a precursor or a large ligand, or was on Mo or a silicide.", "That check is of clean faces. Among spectators only two values were checked, water's binding among O on Ru and CO's barrier to burning among O on Rh (with 0.44 of a layer, against the measured 0.5), and the mean absolute error was 0.18 eV (20% of the mean size) in rev-vdW-DF2, 0.33 (37%) in r²SCAN+rVV10, 0.18 (21%) in optB88-vdW and 0.27 (30%) in RPBE. These are too few for a pass.", "A lower arrangement may exist. A fragment that is no step's reactant has seldom had such a start.", "Of 161 random states and tops on covered faces, a search twice as long from another seed found one lower by over 0.1 eV for 29 (18%), by 1.12 eV at most, and only a higher one for 25. It found one for 1 of the 2 that had none.", "In 14 random cases with no spin in the narrower cells, VASP's r²SCAN+rVV10 gave the saddles' heights over their two ends within 0.008 eV of this program's on average (1.0% of their mean size), and 0.04 eV at worst."], "outcome": "The top is a saddle that was converged on DFT's forces, with a negative curvature along its mode. DFT relaxations from its two sides gave the structures before and after it. Those could stop at 0.05 eV/Å, so either may be a shelf and no true minimum.", "top_above_the_reactants_eV": {"covered": {"rev-vdW-DF2": 1.16, "r²SCAN+rVV10": 1.48, "optB88-vdW": 1.16, "RPBE": 1.85, "range": "0.69 eV, 49% of their mean size (0.32 eV without RPBE)"}, "clean": {"rev-vdW-DF2": 0.49, "r²SCAN+rVV10": 0.58, "optB88-vdW": 0.54, "RPBE": 0.78}}, "top_above_the_free_molecule_eV": {"covered": {"rev-vdW-DF2": 0.78, "r²SCAN+rVV10": 1.05, "optB88-vdW": 0.62, "RPBE": 2.18, "range": "1.56 eV, 135% of their mean size (0.43 eV without RPBE)", "signs": "agree"}, "clean": {"rev-vdW-DF2": 0.08, "r²SCAN+rVV10": 0.16, "optB88-vdW": 0.02, "RPBE": 1.01}}, "rates": {"about": "By transition-state theory, at kT/h over the highest in free energy of the top and the two sides, with no tunnelling, diffusion or count of equivalent paths. Where two fragments meet, a constant is per site, and is to be multiplied by both coverages. The adsorbate's atoms vibrate harmonically on a rigid slab, with imaginary modes and those under 50 cm⁻¹ raised to that, which understates the entropy of what is loosely bound. They leave out the layer's own vibrations and the entropy of its arrangements. The products apart have no energy here, so no rise to them is counted.", "°C": [200, 300, 400], "forward": {"rev-vdW-DF2_zero_point_change_to_the_top_eV": -0.05, "rev-vdW-DF2_prefactor_over_the_top_at_300_°C_per_s": "7.9e+12", "log10_rate_constant_per_s": {"rev-vdW-DF2": [1.0, 3.2, 4.7], "r²SCAN+rVV10": [-2.3, 0.4, 2.3], "optB88-vdW": [1.0, 3.1, 4.6], "RPBE": [-6.3, -2.9, -0.5], "range": [7.3, 6.1, 5.2], "range_without_RPBE": [3.3, 2.8, 2.4]}}, "from_the_gas": {"about": "Of an ideal gas that is trapped at every collision, and then either leaves or takes this step, on 15 sites a nm². It assumes a free way to where the path begins, which may be a ready hole in the layer, so the real chance may be orders of magnitude lower.", "collisions_per_site_and_s_at_10_Pa": [6200.0, 5600.0, 5200.0], "log10_chance_per_collision_if_the_way_in_is_free": {"rev-vdW-DF2": [-11.3, -9.6, -8.5], "r²SCAN+rVV10": [-14.1, -12.0, -10.5], "optB88-vdW": [-9.6, -8.3, -7.3], "RPBE": [-26.2, -22.0, -19.0], "range": [16.6, 13.7, 11.7], "range_without_RPBE": [4.5, 3.7, 3.2]}}}, "in_rev-vdW-DF2": {"apart": {"SiCl4*": "it lies clear of the slab", "Cl*": "Cl to 1 Si and 1 Ta"}, "along_the_path": {"before": {"eV_against_the_top_on_the_structures_mesh": -0.94, "parting_Si2–Cl3_Å": 2.04, "bonded": "it lies clear of the slab"}, "top": {"eV_against_the_top_on_the_structures_mesh": 0.0, "parting_Si2–Cl3_Å": 2.58, "bonded": "Cl to 1 Si"}, "after": {"eV_against_the_top_on_the_structures_mesh": -0.31, "parting_Si2–Cl3_Å": 3.4, "bonded": "Cl to 1 Si and 1 Ta"}}, "at_the_top": {"bonds_to_the_slab_Å": {"Cl3–Si(s)": [2.64]}, "own_bonds_Å": {"Cl1–Si2": 2.12, "Si2–Cl3": 2.58, "Si2–Cl4": 2.12, "Si2–Cl5": 2.12}, "bader_charge_e": -0.71, "bader_charges_e": {"Cl1": -0.73, "Si2": 2.0, "Cl3": -0.53, "Cl4": -0.73, "Cl5": -0.72}, "work_function_eV": {"the_layer_alone": 3.4, "with_it": 4.43}, "wavenumbers_cm-1": "167i 17 36 48 59 67 71 135 146 156 177 218 407 471 479", "to_the_nearest_spectators_Å": ["Cl3–H(l) 2.58", "Cl3–H(l) 2.73", "Cl3–H(l) 2.78"], "structure_Å": "Cl1 0.00 0.00 4.91; Si2 -0.64 1.81 4.03; Cl3 -0.55 1.84 1.45; Cl4 0.80 3.23 4.67; Cl5 -2.38 2.37 5.09; Si(s) 0.25 3.15 -0.70; H(l) -1.70 4.14 1.45; H(l) -3.27 1.81 1.31; H(l) -1.10 -0.88 1.37"}}, "notes": ["In RPBE the reactant lies above the free molecule at this structure, so barriers and rates from that state mean little there."], "doubts": ["Some of these results are doubtful; see the notes after them."], "notes_on_the_results": {"doubts": ["Past the top one product has yet to bond to the surface. DFT didn't follow the rest of the way, so the barrier may be too low."]}, "run_times": ["a search for a fragment's layers with the learned potential PET-MAD (195 atoms): 5,855 s on 16 vCPUs (Intel Xeon).", "anneals by molecular dynamics, and relaxations with a learned potential, and not DFT (141 atoms): 106 s on one shared H100.", "relaxations with a learned potential, and not DFT (141 atoms): 1 s on one shared H100.", "rev-vdW-DF2 relaxation of a slab in our DFT code, 5 runs (141 atoms): 194 to 355 s each on 16 vCPUs (AMD EPYC, Intel Xeon).", "rev-vdW-DF2 single point on a slab in our DFT code, with a search for lower electronic states, 4 runs (141 to 146 atoms): 49 to 672 s each on 16 vCPUs (AMD EPYC, Intel Xeon).", "a search for a fragment's poses with the learned potential PET-MAD (92 atoms): 596 s on 16 vCPUs (AMD EPYC).", "a search for a step's saddles with the learned potential PET-MAD, 2 runs (92 to 146 atoms): 1,840 to 4,077 s each on 16 vCPUs (AMD EPYC, Intel Xeon).", "a search for a fragment's poses among spectators with the learned potential PET-MAD (146 atoms): 848 s on 16 vCPUs (Intel Xeon).", "rev-vdW-DF2 search for a saddle and its ends in our DFT code, with the learned potential PET-MAD choosing the steps (146 atoms): 1,380 s on 16 vCPUs (AMD EPYC).", "r²SCAN+rVV10 single point on a slab in our DFT code, with a search for lower electronic states, 2 runs (141 to 146 atoms): 226 to 684 s each on 16 vCPUs (AMD EPYC, Intel Xeon).", "optB88-vdW single point on a slab in our DFT code, with a search for lower electronic states, 2 runs (141 to 146 atoms): 87 to 89 s each on 16 vCPUs (AMD EPYC).", "RPBE single point on a slab in our DFT code, with a search for lower electronic states, 2 runs (141 to 146 atoms): 180 to 222 s each on 16 vCPUs (Intel Xeon).", "rev-vdW-DF2 force constants of an adsorbate by finite differences in our DFT code (146 atoms): 1,765 s on 16 vCPUs (Intel Xeon)."]}